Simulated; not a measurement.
{"formula": "Cs2InGaS4", "space_group": "Fddd", "property": "orbital make-up of the electronic states", "method": {"name": "r²SCAN+rVV10, with Löwdin's projections of the states", "program": "our DFT code", "known_error": "In our tests on 61 crystals, our DFT code and VASP agreed within 0.05 eV on a centre and 1 point on a share nine times in ten, but another choice of orbitals often changes a share by 10 to 60% of itself, and typically moves a centre by 0.1 eV, or by 0.3 for an early metal's d and 0.7 for a metal's p."}, "notes": ["Our DFT code projects the states on free atoms' orbitals, made orthogonal by Löwdin's method, and our own script averages over energy, so counts and shares are approximate.", "A shell's centre is the mean energy of the middle 80% of its filled states, over all its element's atoms, and its marks are the means around their 10% and 90% points. Its count includes its share of the bonds, so a formally empty shell has one too.", "Energies are from the valence-band top, and states are counted down to −17 eV. A shell may have gaps between its marks, so its centre is a mean and needn't be a level. Weight in a distant band can pull a mark far out, and the centre too.", "The shares of the highest filled and the lowest empty state are means over any states that are degenerate with them. Those within 0.3 eV can differ, since a flatter band nearby can outweigh that state.", "The empty d shell of Cs isn't projected on, so the other atoms' shares take in part of that weight.", "These states are calculated without spin–orbit coupling, which would split Cs 5p and In 5p.", "The remaining notes are on the crystal's structure and ground state.", "The gap in r²SCAN+rVV10 is typically 20 to 30% too narrow, by our tests."], "caution": "Some of these results are doubtful; see the notes after them.", "structure": {"origin_choice": 2, "cell": {"a": 6.13, "b": 13.618, "c": 24.413}, "sites": [["Cs", "16g", 0.125, 0.125, 0.303], ["In", "8a", 0.125, 0.125, 0.125], ["Ga", "8b", 0.125, 0.125, 0.625], ["S", "32h", 0.1056, 0.2801, 0.8226]], "relaxed_in": "r²SCAN+rVV10", "starting_structure": "a calculated one from the Alexandria database"}, "values": {"filled_shells": {"Cs 5p": {"electrons_per_atom": 6.0, "centre_eV": -7.61, "lower_mark_eV": -7.8, "upper_mark_eV": -7.5}, "In 5s": {"electrons_per_atom": 0.9, "centre_eV": -5.74, "lower_mark_eV": -12.4, "upper_mark_eV": -3.8}, "In 5p": {"electrons_per_atom": 1.6, "centre_eV": null, "lower_mark_eV": null, "upper_mark_eV": -1.1}, "Ga 4s": {"electrons_per_atom": 0.9, "centre_eV": -6.72, "lower_mark_eV": -12.5, "upper_mark_eV": -4.6}, "Ga 4p": {"electrons_per_atom": 1.7, "centre_eV": null, "lower_mark_eV": null, "upper_mark_eV": -1.7}, "S 3p": {"electrons_per_atom": 4.8, "centre_eV": -1.38, "lower_mark_eV": -4.0, "upper_mark_eV": -0.2}}, "shares_within_0.3_eV_of_the_valence_band_top_percent": {"S 3p": 96, "the rest": 3}, "shares_within_0.3_eV_of_the_conduction_band_bottom_percent": {"S 3p": 20, "In 5s": 14, "Ga 4s": 2, "the rest": 64}, "shares_of_the_highest_filled_state_percent": {"S 3p": 97, "the rest": 3}, "shares_of_the_lowest_empty_state_percent": {"S 3p": 15, "In 5s": 12, "Ga 4s": 3, "the rest": 70}}, "ground_state": {"method": "r²SCAN+rVV10", "program": "our DFT code", "energy_above_hull_meV_per_atom": 67, "magnetic_order": "none"}, "notes_on_the_results": {"notes": ["Part of In 5p lies far down, among the s bands, which pull its lower mark down to −11.9 eV, and can pull its centre too, which comes out at −5.25 eV, so neither is given as a value.", "Part of Ga 4p lies far down, among the s bands, which pull its lower mark down to −11.8 eV, and can pull its centre too, which comes out at −5.63 eV, so neither is given as a value.", "The highest energy at which Cs 5p holds most of the states is −7.39 eV, and the next band begins 2.30 eV above that.", "The rest of the states lies in shells that aren't named, such as most elements' outer s, or in no orbital, as between the atoms. At the conduction-band bottom it is so large that the named shells are a poor description. Most metals' empty p shells aren't projected on, so their neighbours' counts and shares take in part of that weight."]}, "run_times": {"this_property": ["Our DFT code, r²SCAN+rVV10 single point with density of states (16 atoms, 5×5×5 k-mesh, 10×10×10 k-mesh for the density of states): 46 s on 16 vCPUs (AMD EPYC)."]}}